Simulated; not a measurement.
{"formula": "CaPtIrO6", "space_group": "P-31c", "property": "phonon spectrum", "method": {"name": "harmonic phonons by finite displacements in r²SCAN", "program": "The DFT code for the forces and phonopy 4.13 for the interpolation, with our own scripts for the force constants and sums", "known_error": "In our tests of r²SCAN on magnetic insulators, mostly with a U, the highest optical frequency at Γ, without any longitudinal shift, was typically 1% from the measured one and at worst 35% (17 crystals), and the entropy, which lacks the spins' part, up to 22% too low (4)."}, "notes": ["The force constants are from frozen waves at 4 distinct wavevectors, on a superlattice that is at least 10 Å across.", "The LO–TO splitting is from Born charges and ε∞ found by perturbation theory with PBEsol+U, on the crystal as relaxed in PBEsol+U, with a U of 2.5 eV on Ir, so the longitudinal modes and the highest frequency are less sure than the rest.", "The sums over the modes are given whether or not the crystal survives to each temperature, and leave out anharmonicity, thermal expansion and the spins' part.", "An instability between the calculated wavevectors could be missed, as could a weak one to a uniform strain.", "The Debye temperature is that of a Debye spectrum with the same mean frequency, and can lie far from the usual one, which rests on the sound waves.", "The dispersion's lines are in the reciprocal axes of the conventional cell, and run from Γ up to the wave that doubles the primitive cell. A point with * is interpolated, which is least sure for the lowest branches, and can make a real mode imaginary. At ζ = 0 the longitudinal modes have their shift for that direction.", "The values leave out spin–orbit coupling.", "The remaining notes are on the crystal's structure and ground state.", "The magnetic orders were compared without spin–orbit coupling, which is strong on Ir, and can change which is lowest.", "r²SCAN can choose the wrong magnetic order, or give one to a crystal that really has none."], "caution": "The crystal's structure or ground state is in some doubt; see the notes after the results.", "values": {"has_imaginary_modes": false, "highest_frequency_cm-1": 687, "optical_frequencies_at_gamma_cm-1": [59, 59, 80, 158, 162, 175, 175, 176, 193, 193, 231, 231, 240, 240, 254, 263, 266, 269, 269, 278, 278, 314, 314, 330, 330, 341, 356, 525, 528, 531, 531, 536, 536, 559, 565, 565, 574, 574, 578, 578, 580, 580, 586, 587, 593, 593, 600, 600, 653, 673, 687], "frequencies_at_zone_boundary_cm-1": {"A": [40, 40, 40, 40, 57, 57, 164, 164, 185, 185, 185, 185, 227, 227, 236, 236, 236, 236, 271, 271, 271, 271, 276, 276, 323, 323, 323, 323, 350, 350, 527, 527, 533, 533, 533, 533, 570, 570, 570, 570, 579, 579, 579, 579, 586, 586, 596, 596, 596, 596, 641, 641, 682, 682], "M": [60, 65, 71, 91, 94, 105, 149, 150, 151, 160, 177, 178, 180, 193, 198, 213, 229, 231, 245, 252, 259, 274, 275, 301, 307, 327, 330, 339, 355, 358, 517, 522, 532, 532, 537, 537, 551, 558, 572, 575, 577, 579, 588, 590, 593, 598, 599, 604, 613, 628, 633, 652, 666, 669], "L": [67, 67, 78, 78, 100, 100, 155, 155, 160, 160, 164, 164, 188, 188, 207, 207, 225, 225, 253, 253, 266, 266, 288, 288, 319, 319, 332, 332, 357, 357, 520, 520, 532, 532, 537, 537, 555, 555, 574, 574, 577, 577, 587, 587, 597, 597, 600, 600, 617, 617, 646, 646, 667, 667]}, "dispersion_cm-1": {"(ζ, 0, 0)": {"ζ = 0": [0, 0, 0, 59, 59, 80, 158, 162, 175, 175, 176, 193, 199, 231, 232, 240, 240, 254, 263, 266, 269, 270, 278, 278, 314, 317, 330, 330, 341, 356, 525, 528, 531, 536, 536, 554, 559, 565, 572, 574, 574, 578, 579, 580, 580, 586, 587, 593, 599, 599, 620, 653, 673, 687], "ζ = 1/4*": [35, 53, 61, 66, 92, 97, 140, 144, 170, 175, 176, 182, 185, 216, 224, 224, 231, 234, 254, 259, 265, 270, 284, 287, 316, 322, 323, 335, 352, 356, 524, 524, 533, 535, 537, 546, 553, 566, 566, 574, 575, 578, 580, 583, 590, 591, 602, 603, 603, 619, 632, 636, 668, 681], "ζ = 1/2": [60, 65, 71, 91, 94, 105, 149, 150, 151, 160, 177, 178, 180, 193, 198, 213, 229, 231, 245, 252, 259, 274, 275, 301, 307, 327, 330, 339, 355, 358, 517, 522, 532, 532, 537, 537, 551, 558, 572, 575, 577, 579, 588, 590, 593, 598, 599, 604, 613, 628, 633, 652, 666, 669]}, "(ζ, ζ, 0)": {"ζ = 0": [0, 0, 0, 59, 59, 80, 158, 162, 175, 175, 176, 193, 199, 231, 232, 240, 240, 254, 263, 266, 269, 270, 278, 278, 314, 317, 330, 330, 341, 356, 525, 528, 531, 536, 536, 554, 559, 565, 572, 574, 574, 578, 579, 580, 580, 586, 587, 593, 599, 599, 620, 653, 673, 687], "ζ = 1/3*": [86, 86, 90, 90, 103, 105, 135, 135, 145, 145, 174, 189, 189, 193, 204, 204, 205, 210, 251, 257, 272, 272, 295, 295, 318, 318, 328, 328, 357, 362, 509, 512, 528, 528, 547, 547, 550, 550, 577, 577, 577, 577, 588, 588, 590, 597, 600, 600, 628, 638, 638, 641, 667, 667], "ζ = 1/2": [60, 65, 71, 91, 94, 105, 149, 150, 151, 160, 177, 178, 180, 193, 198, 213, 229, 231, 245, 252, 259, 274, 275, 301, 307, 327, 330, 339, 355, 358, 517, 522, 532, 532, 537, 537, 551, 558, 572, 575, 577, 579, 588, 590, 593, 598, 599, 604, 613, 628, 633, 652, 666, 669]}, "(0, 0, ζ)": {"ζ = 0": [0, 0, 0, 59, 59, 80, 162, 164, 175, 175, 193, 193, 200, 231, 231, 240, 240, 254, 263, 269, 269, 278, 278, 278, 314, 314, 330, 330, 341, 356, 525, 528, 531, 531, 536, 536, 565, 565, 574, 574, 578, 578, 580, 580, 586, 587, 593, 593, 599, 599, 608, 653, 673, 687], "ζ = 1/4*": [21, 21, 32, 54, 54, 73, 163, 164, 178, 178, 191, 191, 208, 233, 233, 239, 239, 245, 269, 270, 270, 275, 275, 278, 317, 317, 328, 328, 344, 354, 525, 528, 531, 531, 535, 535, 567, 567, 573, 573, 578, 578, 580, 580, 586, 587, 594, 594, 598, 598, 620, 652, 676, 686], "ζ = 1/2": [40, 40, 40, 40, 57, 57, 164, 164, 185, 185, 185, 185, 227, 227, 236, 236, 236, 236, 271, 271, 271, 271, 276, 276, 323, 323, 323, 323, 350, 350, 527, 527, 533, 533, 533, 533, 570, 570, 570, 570, 579, 579, 579, 579, 586, 586, 596, 596, 596, 596, 641, 641, 682, 682]}}, "density_of_states": {"bin_width_cm-1": 40, "percent_of_modes": [1, 6, 4, 5, 9, 8, 8, 6, 8, 0, 0, 0, 2, 12, 18, 8, 5, 0]}, "mean_frequency_cm-1": 377, "mean_frequency_by_element_cm-1": {"Ca": 197, "Pt": 192, "Ir": 198, "O": 467}, "debye_temperature_of_the_mean_frequency_K": 723, "widest_gap_cm-1": 142, "branch_groups": [{"branches": 30, "range_cm-1": [0, 366], "kinetic_energy_percent": {"O": 44, "Ca": 20, "Ir": 18, "Pt": 18}}, {"branches": 22, "range_cm-1": [508, 653], "kinetic_energy_percent": {"O": 94}}, {"branches": 2, "range_cm-1": [666, 687], "kinetic_energy_percent": {"O": 99}}], "zero_point_energy_meV_per_atom": 70.1, "vibrational_free_energy_meV_per_atom": {"50 K": 70, "100 K": 68, "200 K": 59, "298 K": 44, "600 K": -40, "1000 K": -206}, "vibrational_entropy_J_per_K_mol_atoms": {"50 K": 1.5, "100 K": 4.8, "200 K": 12.2, "298 K": 18.7, "600 K": 33.5, "1000 K": 45.6}, "isochoric_heat_capacity_J_per_K_mol_atoms": {"50 K": 2.8, "100 K": 7.3, "200 K": 14.3, "298 K": 18.5, "600 K": 23.0, "1000 K": 24.2}, "isochoric_specific_heat_at_298_K_J_per_g_K": 0.318, "mean_on_site_force_constant_N_per_m": {"Ca": 99, "Pt": 662, "Ir": 713, "O": 231}, "rms_displacement_along_one_axis_at_298_K_Å": {"Ca": 0.084, "Pt": 0.064, "Ir": 0.065, "O": 0.087}, "rms_displacement_along_one_axis_at_0_K_Å": {"Ca": 0.048, "Pt": 0.027, "Ir": 0.027, "O": 0.054}, "rms_displacement_by_axis_at_298_K_Å": {"Ca": {"c": 0.079, "perpendicular to c": 0.086}, "Pt": {"c": 0.076, "perpendicular to c": 0.057}, "Ir": {"c": 0.079, "perpendicular to c": 0.057}, "O": {"c": 0.097, "perpendicular to c": 0.082}}}, "structure": {"cell": {"a": 5.213, "c": 9.876}, "sites": [["Ca", "2b", 0, 0, 0], ["Pt", "2c", "1/3", "2/3", 0.25], ["Ir", "2d", "2/3", "1/3", 0.25], ["O", "12i", 0.0083, 0.3682, 0.6434]], "relaxed_in": "r²SCAN", "starting_structure": "a calculated one from the Alexandria database"}, "ground_state": {"method": "r²SCAN", "program": "dft", "energy_above_hull_meV_per_atom": 11, "magnetic_order": "antiferromagnetic"}, "notes_on_the_results": {"notes": ["The optical frequencies at Γ are without the shift of the longitudinal modes, which takes none above the highest.", "The zone's boundary is listed only where a wave doubles the cell. The softest mode there has 39% of its kinetic energy on Pt, 38% on Ir and 18% on O, and moves the atoms mostly perpendicular to c.", "The forces are those of its calculated antiferromagnetic order at 0 K.", "The remaining notes are on the crystal's structure and ground state.", "Without a U, the gap in r²SCAN of a compound with moments on an open d shell can be several times too narrow."]}, "run_times": {"this_property": ["r²SCAN single point, 48 runs (spin-polarised): from 28 s (18 atoms, 384 k-points) to 3.0 min (36 atoms, 192 k-points) on 16 vCPUs (AMD EPYC), summing to 96 min.", "PBEsol+U single point, 10 runs (18 atoms, spin-polarised): from 9 s (32 k-points, light settings) to 35 s (48 k-points) on 4 vCPUs (AMD EPYC), summing to 3.3 min.", "PBEsol+U search for the lowest filling of the orbitals, 2 runs (18 atoms, 12 k-points, spin-polarised, light settings): 7 to 8 s each on 4 vCPUs (AMD EPYC).", "PBEsol+U relaxation (18 atoms, 108 k-points, spin-polarised, 6 steps): 19 s on 16 vCPUs (AMD EPYC).", "PBEsol+U single point with band energies (18 atoms, 196 k-points, bands at 73 k-points, spin-polarised): 22 s on 16 vCPUs (AMD EPYC).", "PBEsol+U single point with band energies (18 atoms, 196 k-points, bands at 9 k-points, spin-polarised): 33 s on 4 vCPUs (AMD EPYC).", "PBEsol+U DFPT permittivity and Born charges with their ground state (18 atoms, 196 k-points, further k-points of its own for the field's response, spin-polarised): 77 s on 16 vCPUs (AMD EPYC).", "phonopy, phonon spectrum and thermal properties from given force constants (18 atoms): 5 s on 4 vCPUs (AMD EPYC).", "phonopy, phonon density of states from given force constants (18 atoms): 3 s on 4 vCPUs (AMD EPYC).", "phonopy, phonon dispersion from given force constants (18 atoms): 2 s on 4 vCPUs (AMD EPYC).", "Together these used 26 vCPU-hours."]}}